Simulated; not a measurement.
{"formula": "Cu3Al", "space_group": "Pmmn", "property": "Raman spectrum", "method": {"name": "harmonic modes at Γ, from force constants by perturbation theory in r²SCAN", "program": "The DFT code, with our own scripts for the modes and their symmetries", "known_error": "In our tests on 8 metals, half of 23 measured Raman lines were met within 2.1%, but three were 13 to 15% off."}, "notes": ["The lines' areas aren't calculated.", "The k-points can move a metal's low modes far: in our tests a denser mesh raised one by half in one metal, and made a large imaginary one real in another."], "caution": "Some of these results are doubtful; see the notes after them.", "structure": {"origin_choice": 2, "cell": {"a": 4.189, "b": 5.119, "c": 4.492}, "sites": [["Cu", "2a", 0.25, 0.25, 0.1661], ["Cu", "4e", 0.25, 0.0009, 0.6627], ["Al", "2b", 0.25, 0.75, 0.1632]], "relaxed_in": "r²SCAN", "starting_structure": "a calculated one from the Materials Project"}, "values": {"lines_allowed_by_symmetry": 12, "strongest_line_cm-1": null, "strongest_line_percent_of_area": null, "strongest_line_efficiency_1e-9_per_cm_per_sr": null, "total_efficiency_1e-9_per_cm_per_sr": null, "lines": [{"frequency_cm-1": 114, "symmetry": "B3g", "kinetic_energy_and_motion": "Cu 99%"}, {"frequency_cm-1": 127, "symmetry": "Ag", "kinetic_energy_and_motion": "Cu 97%"}, {"frequency_cm-1": 132, "symmetry": "B3g", "kinetic_energy_and_motion": "Cu 81%, Al 19%"}, {"frequency_cm-1": 139, "symmetry": "B2g", "kinetic_energy_and_motion": "Cu 100%"}, {"frequency_cm-1": 173, "symmetry": "B2g", "kinetic_energy_and_motion": "Cu 71%, Al 29%"}, {"frequency_cm-1": 174, "symmetry": "B3g", "kinetic_energy_and_motion": "Cu 100%"}, {"frequency_cm-1": 177, "symmetry": "Ag", "kinetic_energy_and_motion": "Cu 78%, Al 22%"}, {"frequency_cm-1": 196, "symmetry": "B1g", "kinetic_energy_and_motion": "Cu 100%"}, {"frequency_cm-1": 208, "symmetry": "Ag", "kinetic_energy_and_motion": "Cu 100%"}, {"frequency_cm-1": 297, "symmetry": "Ag", "kinetic_energy_and_motion": "Al 74%, Cu 26%"}, {"frequency_cm-1": 304, "symmetry": "B3g", "kinetic_energy_and_motion": "Al 80%, Cu 20%"}, {"frequency_cm-1": 317, "symmetry": "B2g", "kinetic_energy_and_motion": "Al 70%, Cu 30%"}], "optical_modes_by_where_symmetry_allows_them": {"Raman": "4Ag + B1g + 3B2g + 4B3g", "infrared": "3B1u + 3B2u + 2B3u", "neither Raman nor infrared": "Au"}}, "ground_state": {"method": "r²SCAN", "program": "dft", "energy_above_hull_meV_per_atom": 0, "magnetic_order": "none"}, "notes_on_the_results": {"notes": ["In r²SCAN the crystal has no gap, so any laser would be in resonance.", "A separate calculation of its harmonic spectrum, by frozen waves, found no imaginary mode at its own wavevectors."]}, "run_times": {"this_property": ["r²SCAN DFPT Γ-point phonons with their ground state (8 atoms, 896 k-points): 7.4 min on 16 vCPUs (AMD EPYC)."]}}